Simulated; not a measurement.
{"material": "CuZn(110) on V-ended V₂AlC(0001) (211 MAX structure)", "family": "metal films on conducting carbides and nitrides", "design": {"metal": "CuZn(110)", "substrate": "V2AlC(0001):V"}, "interface": "CuZn(110) on V-ended V₂AlC(0001) (211 MAX structure)", "metal_structure": "caesium chloride", "model": "A clean film on a clean face, at 0 K. It is strained to a common cell with at least six of its atoms to a layer, and never to a smaller one or a multiple of that, even where the two lattices match, so it usually meets the face at many different sites. The work of adhesion is the work to part them, or twice the metal's surface energy if that is less. The contact angle follows from it by the Young–Dupré equation.", "method": "r²SCAN+rVV10 with PAW at 450 eV, in the DFT code. The learned potential PET-MAD searched for the face's reconstruction and the film's placing, and DFT relaxed the lowest that it found, with the ceramic's lower half held and the film's outer layers rigid. There is no dipole correction. Each material's crystal and surface energy, and an insulator's band edges, were calculated once beforehand, and aren't among this design's timed runs.", "check_against_measurements": {"summary": "The work of adhesion was compared with published wetting, mostly read at second hand (Samsonov 1980, Xiao 1996, Nicholas 1998, Frage 2002, and others). Nearly all is of liquid drops, whose works were divided by 0.78, the median ratio of the liquids' measured tensions to the calculated surface energies. Only six pairs on these crystals were scored, too few for a verdict. Changes between Ag, Cu, Co and Ni on TiN were 0.89 J/m² off, against 1.68 for predicting none. The one change of substrate was 2.7 J/m² off, against a single doubtful angle for Co on ZrN, so the least change is supported only for a change of metal. On TiN and TiC, Ag, Cu, Co and Sn came out 0.5 to 1.2 J/m² too high. Pairs that reacted in the laboratory or were disputed were left out, though some are allowed here, such as Co on TiC. The angle was not scored, and the height is unchecked. Those six are all on the rock salt structure. Two that were found later, Cu on Mo₂C and Ag on Ti₂SnC, were missed by 0.1 and 0.2 J/m². The second was calculated to wet fully, so its value is just twice silver's surface energy. The other structures are unchecked, as are films of Sb, Bi and compounds.", "properties": {"work of adhesion": {"bar": "missed, with an error in a change of 1.30 J/m² where at most 0.45 was allowed, on 4 independent changes where 8 were needed", "least_change_taken_as_resolved": "1.5 J/m²"}}}, "warnings": ["This face's ending names its highest atoms, or an ionic crystal's highest cation, which needn't make up its whole outer plane.", "The film is perfectly ordered, and none of its elements is let gather at a face. Its contact angle is only formal."], "work_of_adhesion_J_per_m2": 3.23, "work_to_part_J_per_m2": 4.1, "work_to_part_before_sides_relax_J_per_m2": 4.34, "work_to_part_by_PET_MAD_J_per_m2": 3.78, "given_back_as_sides_relax_J_per_m2": {"film": 0.17, "ceramic": 0.07}, "contact_angle_degrees": 0, "metal_surface_energy_J_per_m2": 1.61, "ceramic_surface_energy_mean_of_both_faces_J_per_m2": 2.72, "first_layer_above_highest_ceramic_atom_angstrom": 2.18, "first_layer_to_nearest_ceramic_atom": {"Cu–Al": {"least_angstrom": 6.67, "mean_angstrom": 6.71, "film_atoms": 6, "film_atoms_near_the_least": 6, "near_means_within_angstrom": 0.35}, "Cu–V": {"least_angstrom": 2.46, "mean_angstrom": 2.54, "film_atoms": 6, "film_atoms_near_the_least": 6, "near_means_within_angstrom": 0.35}, "Cu–C": {"least_angstrom": 3.33, "mean_angstrom": 3.45, "film_atoms": 6, "film_atoms_near_the_least": 6, "near_means_within_angstrom": 0.35}, "Zn–Al": {"least_angstrom": 6.68, "mean_angstrom": 6.72, "film_atoms": 6, "film_atoms_near_the_least": 6, "near_means_within_angstrom": 0.35}, "Zn–V": {"least_angstrom": 2.49, "mean_angstrom": 2.58, "film_atoms": 6, "film_atoms_near_the_least": 6, "near_means_within_angstrom": 0.35}, "Zn–C": {"least_angstrom": 3.33, "mean_angstrom": 3.45, "film_atoms": 6, "film_atoms_near_the_least": 6, "near_means_within_angstrom": 0.35}}, "in_the_top_angstrom_of_a_cell_of_the_bare_face": "1 V", "area_angstrom2": 71.8, "film_principal_strains": [0.0114, -0.009], "angle_as_laid_between_film_shortest_in_plane_bond_and_face_shortest_repeat_degrees": 19.1, "k_mesh": [5, 2, 1], "crystals": ["V₂AlC is indexed in P63/mmc, with a = 2.880 Å, c = 13.098 Å, as DFT relaxed it. It started from the Materials Project's entry mp-1025497, which PET-MAD relaxed first.", "CuZn is indexed in Pm-3m, with a = 2.906 Å, as DFT relaxed it. It started from the Crystallography Open Database's entry 9008814, which PET-MAD relaxed first."], "structure_relaxed_by_PET_MAD": {"cell_angstrom": [[-0.0, 4.988, 0.0], [-14.4, 0.0, 0.0], [0.0, 0.0, 30.455]], "elements": ["Al", "Al", "Al", "Al", "Al", "Al", "Al", "Al", "Al", "Al", "V", "V", "V", "V", "V", "V", "V", "V", "V", "V", "C", "C", "C", "C", "C", "C", "C", "C", "C", "C", "V", "V", "V", "V", "V", "V", "V", "V", "V", "V", "Al", "Al", "Al", "Al", "Al", "Al", "Al", "Al", "Al", "Al", "V", "V", "V", "V", "V", "V", "V", "V", "V", "V", "C", "C", "C", "C", "C", "C", "C", "C", "C", "C", "V", "V", "V", "V", "V", "V", "V", "V", "V", "V", "Zn", "Zn", "Zn", "Zn", "Zn", "Zn", "Cu", "Cu", "Cu", "Cu", "Cu", "Cu", "Zn", "Zn", "Zn", "Zn", "Zn", "Zn", "Cu", "Cu", "Cu", "Cu", "Cu", "Cu", "Zn", "Zn", "Zn", "Zn", "Zn", "Zn", "Cu", "Cu", "Cu", "Cu", "Cu", "Cu", "Zn", "Zn", "Zn", "Zn", "Zn", "Zn", "Cu", "Cu", "Cu", "Cu", "Cu", "Cu"], "positions_angstrom": [[-11.519, 1.662, 5.5], [-12.959, 4.156, 5.5], [-8.639, 1.662, 5.5], [-10.079, 4.156, 5.5], [-5.759, 1.662, 5.5], [-7.199, 4.156, 5.5], [-2.879, 1.662, 5.5], [-4.319, 4.156, 5.5], [-14.399, 1.662, 5.5], [-1.439, 4.156, 5.5], [-10.08, 0.832, 7.651], [-11.52, 3.326, 7.651], [-7.2, 0.832, 7.651], [-8.64, 3.326, 7.651], [-4.32, 0.832, 7.651], [-5.76, 3.326, 7.651], [-1.44, 0.832, 7.651], [-2.88, 3.326, 7.651], [-12.96, 0.832, 7.651], [-0.0, 3.326, 7.651], [-11.52, 4.988, 8.779], [-12.96, 2.494, 8.779], [-8.64, 4.988, 8.779], [-10.08, 2.494, 8.779], [-5.76, 4.988, 8.779], [-7.2, 2.494, 8.779], [-2.88, 4.988, 8.779], [-4.32, 2.494, 8.779], [-0.0, 4.988, 8.779], [-1.44, 2.494, 8.779], [-11.52, 1.663, 9.905], [-12.96, 4.157, 9.905], [-8.64, 1.663, 9.905], [-10.08, 4.157, 9.905], [-5.76, 1.663, 9.905], [-7.2, 4.157, 9.905], [-2.88, 1.663, 9.905], [-4.32, 4.157, 9.905], [0.0, 1.663, 9.905], [-1.44, 4.157, 9.905], [-10.079, 0.824, 12.075], [-11.517, 3.322, 12.072], [-7.201, 0.827, 12.079], [-8.638, 3.319, 12.078], [-4.321, 0.83, 12.081], [-5.761, 3.325, 12.082], [-1.447, 0.835, 12.073], [-2.887, 3.324, 12.078], [-12.962, 0.833, 12.069], [-0.007, 3.33, 12.068], [-11.518, 1.649, 14.242], [-12.957, 4.156, 14.237], [-8.646, 1.643, 14.265], [-10.066, 4.136, 14.256], [-5.755, 1.66, 14.267], [-7.201, 4.156, 14.27], [-2.879, 1.663, 14.271], [-4.32, 4.155, 14.27], [-0.003, 1.675, 14.242], [-1.456, 4.163, 14.255], [-11.538, 4.958, 15.366], [-12.969, 2.493, 15.379], [-8.652, 4.981, 15.427], [-10.066, 2.467, 15.405], [-5.769, 4.987, 15.417], [-7.2, 2.492, 15.376], [-2.859, 4.997, 15.421], [-4.328, 2.484, 15.408], [0.008, 5.002, 15.344], [-1.45, 2.517, 15.399], [-10.162, 0.789, 16.501], [-11.512, 3.274, 16.47], [-7.216, 0.862, 16.506], [-8.607, 3.313, 16.521], [-4.313, 0.797, 16.505], [-5.771, 3.32, 16.537], [-1.363, 0.868, 16.502], [-2.928, 3.336, 16.522], [-12.969, 0.83, 16.515], [-0.008, 3.371, 16.469], [-16.894, 5.736, 18.765], [-14.0, 7.184, 18.702], [-18.836, 9.136, 18.699], [-23.522, 6.015, 18.778], [-21.556, 7.497, 18.73], [-26.477, 9.401, 18.705], [-16.297, 8.141, 18.772], [-14.488, 4.806, 18.714], [-19.239, 6.736, 18.764], [-24.14, 8.598, 18.722], [-21.213, 4.885, 18.774], [-25.938, 6.819, 18.679], [-17.811, 7.485, 20.777], [-15.427, 9.124, 20.894], [-20.216, 5.829, 20.873], [-25.001, 7.544, 20.858], [-22.634, 9.156, 20.778], [-27.416, 5.822, 20.773], [-15.424, 6.617, 20.787], [-27.424, 8.312, 20.81], [-17.85, 4.984, 20.91], [-22.578, 6.668, 20.935], [-20.212, 8.327, 20.79], [-25.011, 5.059, 20.774], [-16.616, 5.826, 22.9], [-14.216, 7.489, 22.9], [-19.016, 9.152, 22.9], [-23.816, 5.826, 22.9], [-21.416, 7.489, 22.9], [-26.216, 9.152, 22.9], [-16.616, 8.32, 22.9], [-14.216, 4.995, 22.9], [-19.016, 6.658, 22.9], [-23.816, 8.32, 22.9], [-21.416, 4.995, 22.9], [-26.216, 6.658, 22.9], [-17.816, 7.489, 24.955], [-15.416, 9.152, 24.955], [-20.216, 5.826, 24.955], [-25.016, 7.489, 24.955], [-22.616, 9.152, 24.955], [-27.416, 5.826, 24.955], [-15.416, 6.658, 24.955], [-27.416, 8.32, 24.955], [-17.816, 4.995, 24.955], [-22.616, 6.658, 24.955], [-20.216, 8.32, 24.955], [-25.016, 4.995, 24.955]]}, "structure_relaxed_by_DFT": {"cell_angstrom": [[-0.0, 4.988, 0.0], [-14.4, 0.0, 0.0], [0.0, 0.0, 30.455]], "elements": ["Al", "Al", "Al", "Al", "Al", "Al", "Al", "Al", "Al", "Al", "V", "V", "V", "V", "V", "V", "V", "V", "V", "V", "C", "C", "C", "C", "C", "C", "C", "C", "C", "C", "V", "V", "V", "V", "V", "V", "V", "V", "V", "V", "Al", "Al", "Al", "Al", "Al", "Al", "Al", "Al", "Al", "Al", "V", "V", "V", "V", "V", "V", "V", "V", "V", "V", "C", "C", "C", "C", "C", "C", "C", "C", "C", "C", "V", "V", "V", "V", "V", "V", "V", "V", "V", "V", "Zn", "Zn", "Zn", "Zn", "Zn", "Zn", "Cu", "Cu", "Cu", "Cu", "Cu", "Cu", "Zn", "Zn", "Zn", "Zn", "Zn", "Zn", "Cu", "Cu", "Cu", "Cu", "Cu", "Cu", "Zn", "Zn", "Zn", "Zn", "Zn", "Zn", "Cu", "Cu", "Cu", "Cu", "Cu", "Cu", "Zn", "Zn", "Zn", "Zn", "Zn", "Zn", "Cu", "Cu", "Cu", "Cu", "Cu", "Cu"], "positions_angstrom": [[-11.519, 1.662, 5.5], [-12.959, 4.156, 5.5], [-8.639, 1.662, 5.5], [-10.079, 4.156, 5.5], [-5.759, 1.662, 5.5], [-7.199, 4.156, 5.5], [-2.879, 1.662, 5.5], [-4.319, 4.156, 5.5], [-14.399, 1.662, 5.5], [-1.439, 4.156, 5.5], [-10.08, 0.832, 7.651], [-11.52, 3.326, 7.651], [-7.2, 0.832, 7.651], [-8.64, 3.326, 7.651], [-4.32, 0.832, 7.651], [-5.76, 3.326, 7.651], [-1.44, 0.832, 7.651], [-2.88, 3.326, 7.651], [-12.96, 0.832, 7.651], [-0.0, 3.326, 7.651], [-11.52, 4.988, 8.779], [-12.96, 2.494, 8.779], [-8.64, 4.988, 8.779], [-10.08, 2.494, 8.779], [-5.76, 4.988, 8.779], [-7.2, 2.494, 8.779], [-2.88, 4.988, 8.779], [-4.32, 2.494, 8.779], [-0.0, 4.988, 8.779], [-1.44, 2.494, 8.779], [-11.52, 1.663, 9.905], [-12.96, 4.157, 9.905], [-8.64, 1.663, 9.905], [-10.08, 4.157, 9.905], [-5.76, 1.663, 9.905], [-7.2, 4.157, 9.905], [-2.88, 1.663, 9.905], [-4.32, 4.157, 9.905], [0.0, 1.663, 9.905], [-1.44, 4.157, 9.905], [-10.079, 0.821, 12.058], [-11.515, 3.32, 12.054], [-7.2, 0.827, 12.057], [-8.636, 3.317, 12.06], [-4.318, 0.826, 12.06], [-5.76, 3.323, 12.062], [-1.446, 0.831, 12.054], [-2.886, 3.32, 12.059], [-12.961, 0.832, 12.051], [-0.008, 3.327, 12.049], [-11.522, 1.646, 14.212], [-12.961, 4.149, 14.2], [-8.648, 1.642, 14.224], [-10.072, 4.135, 14.221], [-5.758, 1.653, 14.223], [-7.204, 4.157, 14.226], [-2.881, 1.658, 14.228], [-4.319, 4.148, 14.227], [-0.007, 1.672, 14.205], [-1.454, 4.156, 14.214], [-11.545, 4.953, 15.324], [-12.976, 2.491, 15.346], [-8.649, 4.978, 15.385], [-10.062, 2.46, 15.37], [-5.769, 4.983, 15.372], [-7.196, 2.492, 15.315], [-2.855, 4.983, 15.375], [-4.335, 2.474, 15.357], [0.008, 5.0, 15.298], [-1.45, 2.51, 15.36], [-10.164, 0.774, 16.447], [-11.512, 3.275, 16.415], [-7.213, 0.871, 16.45], [-8.597, 3.306, 16.462], [-4.311, 0.795, 16.442], [-5.781, 3.31, 16.472], [-1.369, 0.855, 16.441], [-2.935, 3.315, 16.463], [-12.974, 0.82, 16.46], [-0.011, 3.379, 16.416], [-16.929, 5.811, 18.67], [-13.974, 7.243, 18.637], [-18.838, 9.15, 18.63], [-23.523, 5.997, 18.7], [-21.583, 7.503, 18.649], [-26.521, 9.36, 18.626], [-16.271, 8.208, 18.676], [-14.507, 4.89, 18.621], [-19.27, 6.757, 18.66], [-24.18, 8.587, 18.622], [-21.217, 4.882, 18.688], [-25.938, 6.767, 18.6], [-17.812, 7.507, 20.664], [-15.417, 9.135, 20.806], [-20.207, 5.827, 20.772], [-24.995, 7.54, 20.766], [-22.649, 9.134, 20.67], [-27.42, 5.826, 20.68], [-15.437, 6.619, 20.67], [-27.42, 8.315, 20.746], [-17.836, 5.003, 20.816], [-22.569, 6.649, 20.842], [-20.219, 8.326, 20.682], [-25.014, 5.063, 20.659], [-16.614, 5.829, 22.791], [-14.214, 7.492, 22.791], [-19.014, 9.155, 22.791], [-23.814, 5.829, 22.791], [-21.414, 7.492, 22.791], [-26.214, 9.155, 22.791], [-16.614, 8.323, 22.791], [-14.214, 4.998, 22.791], [-19.014, 6.66, 22.791], [-23.814, 8.323, 22.791], [-21.414, 4.998, 22.791], [-26.214, 6.66, 22.791], [-17.814, 7.492, 24.846], [-15.414, 9.155, 24.846], [-20.214, 5.829, 24.846], [-25.014, 7.492, 24.846], [-22.614, 9.155, 24.846], [-27.414, 5.829, 24.846], [-15.414, 6.661, 24.846], [-27.414, 8.323, 24.846], [-17.814, 4.998, 24.846], [-22.614, 6.661, 24.846], [-20.214, 8.323, 24.846], [-25.014, 4.998, 24.846]]}, "work_of_adhesion_is_capped": "The calculated work to part is larger than the metal's own work of cohesion, so the work of adhesion is the latter. The work to part is the interface's, and a margin of under about 0.1 J/m² doesn't settle which would break first.", "run_times": ["search of a film's placings with PET-MAD (128 atoms): 91 s on 16 vCPUs (AMD EPYC).", "r²SCAN+rVV10 relaxation of a slab, 5 runs (48 to 128 atoms): 26 to 470 s each on 16 vCPUs (AMD EPYC, Intel Xeon)."]}